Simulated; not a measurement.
{"formula": "Cu5PS4Cl2", "space_group": "Amm2", "property": "band gap", "method": {"name": "HSE06, without phonons or spin–orbit coupling, but for the values that name the coupling", "program": "dft", "known_error": "In our tests on 80 compounds of Cu or Ag, HSE06 missed the measured gap by 0.35 eV on average, and was usually too narrow."}, "notes": ["HSE06's band edges were sought on its k-mesh, at points where the ground state's bands lie at or near their edges, and where its own levels pointed to a narrower gap. So a place that symmetry doesn't fix is usually taken from those bands, and is only rough.", "Coordinates of k are in the reciprocal axes of the conventional cell.", "The remaining notes are on the crystal's structure and ground state.", "r²SCAN binds monovalent Cu in halides too weakly against divalent Cu and the metal, by 0.3 to 0.5 eV for each Cu atom in our tests against measurement. So it makes the real CuCl, CuBr and CuI unstable, and halides with less Cu too stable."], "values": {"band_gap_eV": 2.61, "gap_type": "indirect", "valence_top_at": "near k = (0, 0, 0.5)", "conduction_bottom_at": "near k = (0, 1, 0.25)", "least_direct_gap_eV": 2.67, "least_direct_gap_at": "near k = (0, 1, 0.16)", "band_gap_with_spin_orbit_eV": 2.6}, "structure": {"cell": {"a": 6.869, "b": 10.42, "c": 5.725}, "sites": [["Cu", "2a", 0, 0, 0], ["Cu", "8f", 0.301, 0.1664, 0.5003], ["P", "2b", 0.5, 0, 0.9529], ["S", "4c", 0.2522, 0, 0.7459], ["S", "4e", 0.5, 0.1681, 0.1542], ["Cl", "4d", 0, 0.1648, 0.2915]], "relaxed_in": "r²SCAN", "starting_structure": "a calculated one from the Alexandria database"}, "ground_state": {"method": "r²SCAN", "program": "dft", "energy_above_hull_meV_per_atom": 46, "band_gap_eV": 1.6, "magnetic_order": "none"}, "notes_on_the_results": {"notes": ["At their nearest, the two edges' k-points lie 0.27 Å⁻¹ apart.", "The gap with spin–orbit coupling is HSE06's, less the 0.01 eV that the coupling takes from the gap in r²SCAN on this structure."]}, "run_times": {"this_property": ["HSE06 single point with band energies (12 atoms, 48 k-points, bands at 6 k-points): 43 s on 16 vCPUs (Intel Xeon).", "r²SCAN+SOC single point with band energies (12 atoms, 48 k-points, with a search for the band edges over many further k-points): 29 s on 16 vCPUs (Intel Xeon).", "Together these used 19 vCPU-minutes.", "Of these, the runs added for a study of the band edges with spin–orbit coupling (methods run: r²SCAN+SOC) used 7.7 vCPU-minutes.", "A calculation may also rest on runs that weren't added for it."]}}